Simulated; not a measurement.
{"formula": "Hf4NiAuP2", "space_group": "Pm", "property": "Bader charges", "method": {"name": "r²SCAN, with Bader's analysis of the density", "program": "our DFT code", "known_error": "In our tests on over 100 crystals, our DFT code's and VASP's mean charges of an element differed by 0.01 e in the median, and by about 0.3 e at most, in perchlorates, where our DFT code's match a calculation with all the electrons."}, "notes": ["Sites are numbered by element in the order of the structure's list, and are given only where an element's atoms differ by 0.05 e or more.", "A Bader charge is not an oxidation state: in a salt it's usually smaller, and in an alloy it also counts how the atoms share the space.", "Our own script averages the atoms' charges, and gives any maximum of the density on a bond between two like atoms of a non-metal or metalloid to those atoms.", "Electrons between the atoms, as in an electride, count as an atom's unless the density has a maximum there.", "The values leave out spin–orbit coupling."], "structure": {"cell": {"a": 5.279, "b": 3.617, "c": 7.666, "beta": 109.83}, "sites": [["Hf", "1a", 0, 0, 0], ["Hf", "1a", 0.4864, 0, 0.455], ["Hf", "1b", 0.0526, 0.5, 0.6137], ["Hf", "1b", 0.5538, 0.5, 0.1322], ["Ni", "1a", 0.9224, 0, 0.3451], ["Au", "1b", 0.6408, 0.5, 0.7567], ["P", "1a", 0.3779, 0, 0.8569], ["P", "1b", 0.129, 0.5, 0.2649]], "relaxed_in": "r²SCAN", "starting_structure": "a calculated one from the Open Quantum Materials Database"}, "values": {"mean_charges_e": {"Hf": 1.57, "Ni": -1.41, "Au": -1.71, "P": -1.59}, "charges_of_unlike_sites_e": {"Hf1": 1.6, "Hf2": 1.53, "Hf3": 1.7, "Hf4": 1.47, "P1": -1.44, "P2": -1.74}, "mean_basin_volumes_Å3": {"Hf": 14.3, "Ni": 17.3, "Au": 24.0, "P": 19.6}}, "ground_state": {"method": "r²SCAN", "program": "our DFT code", "energy_above_hull_meV_per_atom": 87, "magnetic_order": "none"}, "run_times": {"this_property": ["Our DFT code, r²SCAN single point with Bader charges (8 atoms, 630 k-points): 20 s on 16 vCPUs (AMD EPYC)."]}}